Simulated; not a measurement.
{"formula": "Cs2KRuF6", "space_group": "Fm-3m", "property": "electric field gradients and quadrupole couplings", "method": {"name": "r²SCAN", "program": "dft", "known_error": "In our tests on 74 crystals, none a known magnet or with a U, 83 quadrupole couplings lay typically 10% from the measured ones, but small ones can be far off, and in four salts with nearly degenerate d orbitals Fe's Mössbauer splittings were mostly 1.6 to 3 times too large."}, "notes": ["The gradients are for atoms at rest. Vzz is the tensor's principal value of largest size. A coupling is the size of eQVzz/h, for the isotope's tabulated quadrupole moment Q (Stone, IAEA, INDC(NDS)-0833, 2021).", "The remaining notes are on the crystal's structure and ground state.", "r²SCAN can choose the wrong magnetic order, or give one to a crystal that really has none."], "caution": "The crystal's structure or ground state is in some doubt; see the notes after the results.", "values": {"sites": {"Cs": {"Vzz_1e21_V_per_m2": 1.54, "asymmetry": 0.0, "isotope": "133Cs", "quadrupole_coupling_size_MHz": 0.127, "highest_NQR_line_MHz": 0.027}, "K": {"Vzz_1e21_V_per_m2": -0.43, "asymmetry": 0.0, "isotope": "39K", "quadrupole_coupling_size_MHz": 0.626, "highest_NQR_line_MHz": 0.313}, "Ru": {"Vzz_1e21_V_per_m2": -24.0, "asymmetry": 0.0, "isotope": "101Ru", "quadrupole_coupling_size_MHz": 267, "highest_NQR_line_MHz": 80.0}, "F": {"Vzz_1e21_V_per_m2": 11.1, "asymmetry": 0.0, "Vzz_axis": "along ⟨100⟩ (towards a neighbouring Ru)"}}}, "structure": {"cell": {"a": 9.097}, "sites": [["Cs", "8c", 0.25, 0.25, 0.25], ["K", "4a", 0, 0, 0], ["Ru", "4b", 0.5, 0.5, 0.5], ["F", "24e", 0.2794, 0, 0]], "relaxed_in": "r²SCAN", "starting_structure": "a calculated one from the Materials Project"}, "ground_state": {"method": "r²SCAN", "program": "dft", "energy_above_hull_meV_per_atom": 0, "magnetic_order": "ferromagnetic", "kind_of_order_is_decided_in_this_method": false}, "notes_on_the_results": {"notes": ["Among the atoms of F, Vzz lies along 3 different directions.", "By Löwdin's projections, F's p orbital along the axis of Vzz holds 1.78 electrons, and the two across it 1.93 each on average. These counts move charge from anions to cations, so they compare only between sites with like neighbours, and to about 0.03 electron. In our tests an imbalance of under 0.2 electron followed the gradient poorly.", "The gradients are those of the magnetic state, whose order, uneven filling of the orbitals or slight distortion can give a site a gradient or an asymmetry that the structure's symmetry forbids. Where it makes a site's atoms differ, the largest is given. Vzz runs from +10.7 to +11.1 at F. An NQR line leaves out the hyperfine field of that order, which would split it.", "The remaining notes are on the crystal's structure and ground state.", "The magnetic order is undecided, since the lowest states are too close to rank with confidence.", "A distortion to a lower symmetry strains the crystal by up to 0.9% and shifts atoms by up to 0.02 Å, which is averaged out in the structure that is given.", "Without a U, the gap in r²SCAN of a compound with moments on an open d shell can be several times too narrow.", "The ground state leaves out spin–orbit coupling, which is strong on Ru, and can change or remove the moments, and with them the order and any gap."]}, "run_times": {"this_property": ["r²SCAN single point with electric field gradients (10 atoms, 200 k-points, spin-polarised): 34 s on 4 vCPUs (Intel Xeon).", "r²SCAN single point (10 atoms, 200 k-points, spin-polarised): 38 s on 4 vCPUs (Intel Xeon).", "Together these used 4.8 vCPU-minutes."]}}